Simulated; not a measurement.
{"formula": "ZrW2Mn9", "space_group": "R-3m", "property": "electric field gradients and quadrupole couplings", "method": {"name": "r²SCAN", "program": "dft", "known_error": "In our tests on 74 crystals, none a known magnet or with a U, 83 quadrupole couplings lay typically 10% from the measured ones, but small ones can be far off, and in four salts with nearly degenerate d orbitals Fe's Mössbauer splittings were mostly 1.6 to 3 times too large."}, "notes": ["The gradients are for atoms at rest. Vzz is the tensor's principal value of largest size. A coupling is the size of eQVzz/h, for the isotope's tabulated quadrupole moment Q (Stone, IAEA, INDC(NDS)-0833, 2021). A site's number counts its element's sites in the structure's order.", "Spin–orbit coupling is left out, which can move the gradients at and beside W. In our tests it moved some heavy elements' by next to nothing, and Bi's in Bi₂Se₃ by over half.", "We haven't compared a gradient at W with measurement, so the known error doesn't cover it.", "The gradients are those of the magnetic state, whose order, uneven filling of the orbitals or slight distortion can give a site a gradient or an asymmetry that the structure's symmetry forbids. Where it makes a site's atoms differ, the largest is given. An NQR line leaves out the hyperfine field of that order, which would split it.", "The remaining notes are on the crystal's structure and ground state.", "r²SCAN can give a metal moments that are too large, or that the real one lacks, and can choose the wrong order.", "r²SCAN's large moments on Mn made several metals' volumes over 5% too large in our tests."], "caution": "Some of these results are doubtful; see the notes after them.", "structure": {"cell": {"a": 4.918, "c": 23.913}, "sites": [["Zr", "3a", 0, 0, 0], ["W", "6c", 0, 0, 0.1438], ["Mn", "3b", 0, 0, 0.5], ["Mn", "6c", 0, 0, 0.3374], ["Mn", "18h", 0.1614, 0.8386, 0.246]], "relaxed_in": "r²SCAN", "starting_structure": "a calculated one from the Alexandria database"}, "values": {"sites": {"Zr": {"Vzz_1e21_V_per_m2": -3.28, "asymmetry": 0.38, "isotope": "91Zr", "quadrupole_coupling_size_MHz": 13.9, "highest_NQR_line_MHz": 4.07}, "W": {"Vzz_1e21_V_per_m2": 2.78, "asymmetry": 0.2}, "Mn1": {"Vzz_1e21_V_per_m2": 2.35, "asymmetry": 0.97, "isotope": "55Mn", "quadrupole_coupling_size_MHz": 18.8, "highest_NQR_line_MHz": 4.98}, "Mn2": {"Vzz_1e21_V_per_m2": -3.53, "asymmetry": 0.43, "Vzz_axis": "along c", "isotope": "55Mn", "quadrupole_coupling_size_MHz": 28.1, "highest_NQR_line_MHz": 8.17}, "Mn3": {"Vzz_1e21_V_per_m2": -2.1, "asymmetry": 0.96, "isotope": "55Mn", "quadrupole_coupling_size_MHz": 16.8, "highest_NQR_line_MHz": 4.47}}}, "ground_state": {"method": "r²SCAN", "program": "dft", "energy_above_hull_meV_per_atom": 158, "magnetic_order": "antiferromagnetic"}, "notes_on_the_results": {"notes": ["By Löwdin's projections, Mn1's d orbitals hold 5.83 electrons, and dxy + dx²−y² − (dxz + dyz)/2 − dz² is +0.04, with z along the axis of Vzz; Mn2's d orbitals hold 5.68 electrons, and dxy + dx²−y² − (dxz + dyz)/2 − dz² is −0.01, with z along the axis of Vzz; Mn3's d orbitals hold 5.79 electrons, and dxy + dx²−y² − (dxz + dyz)/2 − dz² is −0.11, with z along the axis of Vzz. These counts move charge from anions to cations, so they compare only between sites with like neighbours, and to about 0.03 electron. A positive imbalance makes Vzz more positive, but uneven p orbitals, which aren't counted, often outweigh it.", "At Zr and W, a coarser mesh of k-points may change the gradient by up to a quarter, or by 0.04 × 10²¹ V/m² where it is small.", "Where the asymmetry is near 1, Vzz's sign and axis say little.", "The remaining notes are on the crystal's structure and ground state.", "In its magnetic order, a distortion strains the crystal by up to 0.9% and shifts atoms by up to 0.07 Å, which is averaged out in the structure that is given."]}, "run_times": {"this_property": ["r²SCAN single point with electric field gradients, 2 runs (24 atoms, spin-polarised): 2.5 min (270 k-points) and 9.0 min (640 k-points) on 16 vCPUs (Intel Xeon).", "r²SCAN single point (24 atoms, 270 k-points, spin-polarised): 3.5 min on 16 vCPUs (Intel Xeon).", "Together these used 4.0 vCPU-hours."]}}